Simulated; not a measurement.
{"formula": "Rb2VS3", "space_group": "Cmcm", "property": "magnetic ground state among collinear orders", "method": {"name": "r²SCAN+rVV10", "program": "dft", "known_error": "On insulators without a U in our tests, it told rightly whether a magnet has a net moment or is an antiferromagnet in 124 of 135, missed measured ordered moments by 0.4 μB on average, and gave an order to 9 of 22 that really have none. Its competing phases and elements may have used any of our builds. Put on one zero, their energies agreed within 0.13 meV per atom in nine of ten, but about one magnetic run in fifty ended in another state."}, "notes": ["The moments are spins alone, and a site's is that within a sphere whose radius is about 0.4 of its atom's shortest bond.", "A label such as S1 counts that element's sites, in the structure's order.", "Without a U, the gap in r²SCAN+rVV10 of a compound with moments on an open d shell can be several times too narrow."], "caution": "Some of these results are doubtful; see the notes after them.", "values": {"magnetic_order": "ferromagnetic", "kind_of_order_is_decided_in_this_method": false, "net_moment_μB_per_formula_unit": 1.0, "magnetisation_T": 0.071, "site_moments_μB": {"V": 0.99, "S1": -0.06, "S2": -0.05}, "list_of_orders": [{"order": "parallel spins", "energy_meV_per_magnetic_atom": 0}, {"order": "spins opposed in none of the V–V pairs at 3.56 Å, half at 7.24 Å and half at 7.28 Å", "energy_meV_per_magnetic_atom": 0.1}, {"order": "spins opposed in none of the V–V pairs at 3.56 Å, all at 7.24 Å and all at 7.28 Å", "energy_meV_per_magnetic_atom": 0.2}, {"order": "spins opposed in 1/4 of the V–V pairs at 3.56 Å, half at 7.24 Å and half at 7.28 Å", "energy_meV_per_magnetic_atom": 12.9}, {"order": "spins opposed in all of the V–V pairs at 3.56 Å, all at 7.24 Å and none at 7.28 Å", "energy_meV_per_magnetic_atom": 51}]}, "structure": {"cell": {"a": 11.677, "b": 8.681, "c": 6.443}, "sites": [["Rb", "8g", 0.157, 0.1673, 0.25], ["V", "4c", 0, 0.5878, 0.25], ["S", "4c", 0, 0.837, 0.25], ["S", "8e", 0.3691, 0, 0]], "relaxed_in": "r²SCAN+rVV10", "starting_structure": "a calculated one from the Alexandria database"}, "ground_state": {"method": "r²SCAN+rVV10", "program": "dft", "energy_above_hull_meV_per_atom": 27}, "notes_on_the_results": {"notes": ["By their coarse meshes of k-points, the list's energies can be several meV off.", "Another structure of this formula, one built by analogy with a form of Rb₂VSe₃, in space group P-1, lies 24 meV per atom below the crystal.", "The magnetic order is undecided, since the lowest states are too close to rank with confidence. One of them has opposed spins and no net moment, and the values are for another.", "This is the lowest state found from 11 collinear starts. The list's distances and energies, per V, are from rougher runs with fewer k-points, on the structure relaxed from parallel spins. With the full k-points, and relaxed only where that promised a gain, the best other state lies 0.1 meV per V higher. The list leaves out further states, from +26 up."]}}